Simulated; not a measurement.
{"formula": "Fr2TlTaO4", "space_group": "Imm2", "property": "refractive index and optical absorption", "method": {"name": "r²SCAN+rVV10 by independent particles, moved to HSE06's gap, without excitons, local fields, phonons or spin–orbit coupling", "program": "dft", "known_error": "In our tests on 54 crystals with direct gaps over 1.2 eV, it missed the refractive index measured below the gap by 3% on average, while Abbe numbers were about a quarter too high, and absorption near the edge was often only half the measured."}, "notes": ["If p, d or f levels of Tl form a band edge, spin–orbit coupling mixes them, which can brighten a weak or forbidden transition, though not one that parity forbids.", "The onsets share the error of HSE06's gap. In our tests on 35 oxides of early transition metals to which it gave over 4 eV, HSE06's gap was always wider than the measured one, mostly an edge of absorption, by 1.0 eV on average.", "Coordinates of k are in the reciprocal axes of the conventional cell.", "The remaining notes are on the crystal's structure and ground state.", "Nearly all the compounds of Fr from which the hull is built are copies of like elements' compounds, so a missing competing phase is likelier than usual.", "In a wide-gap oxide of Ti, V, Nb, Ta, Mo or W, the gap in r²SCAN+rVV10 is typically 0 to 15% below the measured edge of absorption, by our tests.", "With spin–orbit coupling a gap in r²SCAN+rVV10 is usually too narrow, so it needn't be nearer the real one than the gap without."], "caution": "Some of these results are doubtful; see the notes after them.", "values": {"refractive_index_at_long_wavelengths": 1.89, "electronic_permittivity": 3.57, "refractive_index_at_589_nm": 1.93, "refractive_index_at_589_nm_by_polarisation": {"along a": 1.94, "along b": 1.93, "along c": 1.92}, "birefringence_at_long_wavelengths": 0.016, "birefringence_at_589_nm": 0.021, "abbe_number": 30, "onset_of_direct_absorption_at_1_per_μm_eV": 5.05, "onset_above_band_gap_eV": 0.4, "onset_of_direct_absorption_at_10_per_μm_eV": 5.07, "direct_absorption_at_589_nm_per_μm": 0, "efficiency_of_an_ideal_solar_cell_0.5_μm_thick_by_direct_absorption_percent": 0.0}, "structure": {"cell": {"a": 6.377, "b": 8.866, "c": 6.967}, "sites": [["Fr", "4d", 0, 0.2501, 0], ["Tl", "2a", 0, 0, 0.4621], ["Ta", "2b", 0, 0.5, 0.5599], ["O", "4c", 0.2608, 0, 0.2141], ["O", "4d", 0, 0.3269, 0.4134]], "relaxed_in": "r²SCAN+rVV10", "starting_structure": "a guess, made by putting other elements into another crystal's structure, with its cell estimated from like compounds, by learned potentials and a fit to DFT's volumes"}, "ground_state": {"method": "r²SCAN+rVV10", "program": "dft", "energy_above_hull_meV_per_atom": 19, "magnetic_order": "none"}, "notes_on_the_results": {"notes": ["Every transition is moved up by 0.72 eV, which makes the least direct gap 5.05 eV, as in HSE06. The band gap in HSE06 is 4.66 eV, and without phonons nothing is absorbed between the two.", "The transition across r²SCAN+rVV10's least direct gap, at a point near k = (0.39, 0.17, 0.22), is weak: its Kane energy 2|p|²/m is 0.99 eV, as a mean over polarisations (2.3 along a, 0.07 along b and 0.56 along c). The first transition at that point whose mean Kane energy is 1 eV or more lies 1.27 eV higher. But absorption is strong just above that gap, so the transition across the least direct gap doesn't describe the edge.", "The polarisations' onsets lie close together: their spread, from where one reaches 1 per μm to where all do, is 0.02 eV.", "Up to 12 eV, the mean ε₂, smoothed by 0.1 eV, has peaks of 3.6 at 6.1 eV, 5.3 at 7.8 eV, 3.4 at 9.4 eV and 3.4 at 10.5 eV.", "Spin–orbit coupling, which is left out, narrows the least direct gap by 0.14 eV, and may move the onsets by as much."]}, "run_times": {"this_property": ["HSE06 single point with band energies (8 atoms, 3×3×3 k-mesh, bands at 7 k-points): 9 s on 16 vCPUs (AMD EPYC).", "r²SCAN+rVV10 single point with independent-particle optics, 2 runs (8 atoms, 96 k-points): 27 s (1 k-point for the optics, 24 empty bands) and 2.9 min (42 empty bands, k·p interpolation between the k-points) on 4 vCPUs (AMD EPYC).", "Together these used 16 vCPU-minutes."]}}